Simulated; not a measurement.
{"formula": "V3S5", "space_group": "P1", "property": "relaxed structure and formation energy", "method": {"name": "r²SCAN", "program": "dft", "known_error": "On compounds other than oxides and halides in our tests, it missed measured formation enthalpies by 0.06 eV per atom and volumes by 1.6% on average. Its competing phases and elements may have used one too. Put on one zero, their energies agreed within 0.13 meV per atom in nine of ten, but about one magnetic run in fifty ended in another state."}, "notes": ["A learned potential took the relaxation's first steps, and DFT finished it. No distortion of lower symmetry was looked for, except any that an order of spins or orbitals brings, so the crystal may be unstable against one.", "The hull is built from a list of measured and predicted phases of these elements, in the same method. Most of those were relaxed by a learned potential and then loosely by DFT, which in a few left the potential's cell as it was.", "In our tests the cohesive energies of 22 transition metals missed by 0.4 eV per atom on average, and a compound carries its elements' errors in proportion.", "A label such as V1 counts that element's sites, in the structure's order.", "The formation energy is relative to bcc V and orthorhombic S₈.", "Its gap is called direct or indirect in the zone of the magnetic cell, which is twice as large as the crystal's primitive cell and folds its bands.", "r²SCAN can choose the wrong magnetic order, or give one to a crystal that really has none."], "caution": "Some of these results are doubtful; see the notes after them.", "structure": {"cell": {"a": 5.58, "b": 7.111, "c": 7.831, "alpha": 110.8, "beta": 97.17, "gamma": 104.93}, "sites": [["V", "1a", 0, 0, 0], ["V", "1a", 0.0706, 0.2906, 0.8007], ["V", "1a", 0.199, 0.3956, 0.3934], ["V", "1a", 0.4132, 0.8019, 0.7985], ["V", "1a", 0.6073, 0.1938, 0.1935], ["V", "1a", 0.7992, 0.5981, 0.5958], ["S", "1a", 0.0444, 0.652, 0.8917], ["S", "1a", 0.1025, 0.9419, 0.7042], ["S", "1a", 0.241, 0.0559, 0.2922], ["S", "1a", 0.3029, 0.3407, 0.1008], ["S", "1a", 0.4331, 0.4503, 0.6921], ["S", "1a", 0.4956, 0.7369, 0.498], ["S", "1a", 0.6396, 0.852, 0.0928], ["S", "1a", 0.7032, 0.1454, 0.8996], ["S", "1a", 0.8427, 0.2525, 0.4946], ["S", "1a", 0.9007, 0.5402, 0.3026]], "relaxed_in": "r²SCAN", "before_relaxation": {"source": "a guess, made by putting other elements into another crystal's structure, and relaxing or resizing it with learned potentials", "space_group": "P1", "cell": {"a": 5.545, "b": 7.076, "c": 7.77, "alpha": 110.74, "beta": 97.01, "gamma": 104.84}, "sites": [["V", "1a", 0, 0, 0], ["V", "1a", 0.0636, 0.2919, 0.8021], ["V", "1a", 0.1973, 0.3994, 0.3981], ["V", "1a", 0.4043, 0.7999, 0.7966], ["V", "1a", 0.6005, 0.197, 0.1972], ["V", "1a", 0.7992, 0.5954, 0.5973], ["S", "1a", 0.0393, 0.6525, 0.8962], ["S", "1a", 0.0971, 0.9414, 0.6997], ["S", "1a", 0.2366, 0.056, 0.2955], ["S", "1a", 0.299, 0.3469, 0.1027], ["S", "1a", 0.4328, 0.4506, 0.6967], ["S", "1a", 0.4975, 0.7401, 0.5004], ["S", "1a", 0.6352, 0.854, 0.0936], ["S", "1a", 0.6975, 0.1454, 0.9003], ["S", "1a", 0.8348, 0.2478, 0.4953], ["S", "1a", 0.8967, 0.5423, 0.303]]}}, "values": {"formation_energy_eV_per_atom": -1.116, "energy_above_hull_meV_per_atom": 56, "cohesive_energy_eV_per_atom": 4.71, "band_gap_eV": 0.15, "gap_is_direct": false, "least_direct_gap_eV": 0.26, "density_g_per_cm3": 3.82, "volume_Å3_per_atom": 17.03, "magnetic_order": "antiferromagnetic", "kind_of_order_is_decided_in_this_method": true, "net_moment_μB_per_formula_unit": 0.0, "dimensions_of_bonding": 3, "is_polar": true, "nearest_neighbours_Å": {"V–S": 2.33}, "neighbours": {"V1": "6 S at 2.34 to 2.40 Å and 7 V at 2.98 to 3.29 Å [VS₆ trigonal prism]", "V2": "6 S at 2.38 to 2.46 Å and 1 V at 2.98 Å [VS₆ octahedron, angles 80 to 98°]", "V3, V4, V5 and V6": "6 S at 2.33 to 2.39 Å and 6 V at 3.15 to 3.29 Å [VS₆ trigonal prism]", "S1, S5 and S9": "4 V at 2.35 to 2.46 Å", "S2, S4 and S8": "4 V at 2.34 to 2.40 Å", "S3, S6, S7 and S10": "3 V at 2.33 to 2.37 Å"}, "lowest_mixture_of_other_formulas": [{"formula": "V5S8", "space_group": "C2/m", "share_of_atoms": 0.948, "formation_energy_eV_per_atom": -1.2, "structure_is_from": "the Materials Project"}, {"formula": "VS4", "space_group": "C2/c", "share_of_atoms": 0.052, "formation_energy_eV_per_atom": -0.657, "structure_is_from": "the Materials Project"}], "energy_above_that_mixture_meV_per_atom": 56}, "notes_on_the_results": {"notes": ["Through its 6 S, each V shares a face with 0 to 1 V, edges with 3 to 7 V, and corners with 1 to 9 V (V–S–V 133 to 177°).", "Another structure of this formula, one from the Materials Project in space group P-1, lies 30 meV per atom below the crystal. That structure has a formation energy of −1.146 eV per atom and 17.8 Å³ per atom, and is listed with 16 atoms in its primitive cell. On its own mesh of k-points, that structure's gap is zero in r²SCAN (a full calculation may find another magnetic order, and a gap that differs by about 1 eV).", "The relaxed crystal is itself among the listed phases, one built by analogy with a form of Nb₃S₅.", "Calculated moments can open a gap as narrow as this crystal's in one that is really a metal, as r²SCAN's do in TaSe₂, though a real gap may also be wider."]}, "run_times": {"relaxation_and_ground_state": ["The learned potential PET-OMat, first guess at the structure, which DFT may not use (16 atoms): 7 s on 4 vCPUs (AMD EPYC).", "r²SCAN single point, 10 runs (spin-polarised): from 49 s (16 atoms, 45 k-points) to 6.6 min (32 atoms, 40 k-points, light settings) on 16 vCPUs (AMD EPYC), summing to 31 min.", "r²SCAN relaxation, 5 runs (spin-polarised): from 48 s (16 atoms, 80 k-points, 5 steps) to 2.9 min (16 atoms, 175 k-points, 8 steps) on 16 vCPUs (AMD EPYC), summing to 9.6 min.", "r²SCAN single point, 39 runs: from 7 s (16 atoms, 80 k-points, light settings) to 4.1 min (32 atoms, 192 k-points, spin-polarised) on 16 vCPUs, summing to 34 min.", "r²SCAN single point with band energies, 3 runs (32 atoms, 192 k-points, spin-polarised): from 2.2 min (bands at 15 k-points) to 4.9 min (bands at 176 k-points) on 16 vCPUs (AMD EPYC), summing to 10 min.", "Together these used 23 vCPU-hours."]}}